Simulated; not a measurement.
{"formula": "Dy4CoCd", "space_group": "F-43m", "property": "electric field gradients and quadrupole couplings", "method": {"name": "r²SCAN", "program": "our DFT code", "known_error": "In our tests on 74 crystals, 83 quadrupole couplings of various elements lay typically 10% from the measured ones, and within 25% four times in five, though small ones can be far off."}, "notes": ["The gradients are for atoms at rest. Vzz is the tensor's principal value of largest size. A coupling is the size of eQVzz/h, for the isotope's tabulated quadrupole moment Q (Stone, IAEA, INDC(NDS)-0833, 2021). A site's number counts its element's sites in the structure's order.", "In our tests on five metals of lanthanides with 4f in the core, each relaxed in both codes, our DFT code's and VASP's gradients at atoms other than the lanthanide and Pt differed by up to a quarter, and small ones and their asymmetries by more.", "Any hyperfine field from the 4f moments of Dy is left out.", "The remaining notes are on the crystal's structure and ground state.", "Dy is calculated as trivalent, with its 4f electrons held in the core, so their moment and levels are left out. Its PAW file is pslibrary's, regenerated with an added f projector that was set by agreement with VASP."], "caution": "Some of these results are doubtful; see the notes after them.", "structure": {"cell": {"a": 13.33}, "sites": [["Dy", "16e", 0.0964, 0.0964, 0.0964], ["Dy", "24f", 0.3109, 0, 0], ["Dy", "24g", 0.5615, 0.25, 0.25], ["Co", "16e", 0.8905, 0.8905, 0.8905], ["Cd", "16e", 0.3298, 0.3298, 0.3298]], "relaxed_in": "r²SCAN", "starting_structure": "a calculated one from the Materials Project"}, "values": {"sites": {"Dy1": {"Vzz_1e21_V_per_m2": null}, "Dy2": {"Vzz_1e21_V_per_m2": null}, "Dy3": {"Vzz_1e21_V_per_m2": null}, "Co": {"Vzz_1e21_V_per_m2": 5.92, "asymmetry": 0.0, "Vzz_axis": "along ⟨111⟩", "isotope": "59Co", "quadrupole_coupling_size_MHz": 60.1, "highest_NQR_line_MHz": 12.9}, "Cd": {"Vzz_1e21_V_per_m2": 0.57, "asymmetry": 0.0}}}, "ground_state": {"method": "r²SCAN", "program": "our DFT code", "energy_above_hull_meV_per_atom": 0, "magnetic_order_without_4f_moments": "none"}, "notes_on_the_results": {"notes": ["In 10²¹ V/m², Vzz comes out as −7.61 (asymmetry 0.00) at Dy1, −0.87 (asymmetry 0.82) at Dy2 and −6.1 (asymmetry 0.38) at Dy3. That isn't given as a value, since the 4f electrons are frozen as a round shell, which leaves out their own gradient.", "Among the atoms of Co, Vzz lies along 4 different directions.", "By Löwdin's projections, Co's d orbitals hold 8.01 electrons, and dxy + dx²−y² − (dxz + dyz)/2 − dz² is −0.01, with z along the axis of Vzz. These counts move charge from anions to cations, so they compare only between sites with like neighbours, and to about 0.03 electron. A positive imbalance makes Vzz more positive, but uneven p orbitals, which aren't counted, often outweigh it.", "At Cd, a coarser mesh of k-points may change the gradient by up to a quarter, or by 0.04 × 10²¹ V/m² where it is small.", "Where the asymmetry is near 1, Vzz's sign and axis say little."]}, "run_times": {"this_property": ["Our DFT code, r²SCAN single point with electric field gradients, 2 runs (24 atoms): 25 s (6×6×6 k-mesh) and 38 s (7×7×7 k-mesh) on 16 vCPUs (AMD EPYC).", "Our DFT code, r²SCAN single point (24 atoms, 6×6×6 k-mesh): 35 s on 16 vCPUs (AMD EPYC).", "Together these used 26 vCPU-minutes."]}}